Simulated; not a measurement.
{"formula": "RbK2Al3F12", "space_group": "R-3m", "property": "Bader charges", "method": {"name": "r²SCAN, with Bader's analysis of the density", "program": "our DFT code", "known_error": "In our tests on over 100 crystals, our DFT code's and VASP's mean charges of an element differed by 0.01 e in the median, and by about 0.3 e at most, in perchlorates, where our DFT code's match a calculation with all the electrons."}, "notes": ["A Bader charge is not an oxidation state: in a salt it's usually smaller, and in an alloy it also counts how the atoms share the space.", "Our own script averages the atoms' charges, and gives any maximum of the density on a bond between two like atoms of a non-metal or metalloid to those atoms.", "The remaining notes are on the crystal's structure and ground state.", "The gap of a halide in r²SCAN is typically 25 to 35% too narrow, by our tests."], "values": {"mean_charges_e": {"Rb": 0.91, "K": 0.93, "Al": 2.64, "F": -0.89}, "mean_basin_volumes_Å3": {"Rb": 21.9, "K": 22.6, "Al": 3.0, "F": 14.8}}, "structure": {"cell": {"a": 7.041, "c": 17.874}, "sites": [["Rb", "3a", 0, 0, 0], ["K", "6c", 0, 0, 0.3732], ["Al", "9d", 0.5, 0, 0.5], ["F", "18h", 0.1253, 0.8747, 0.1508], ["F", "18h", 0.1385, 0.8615, 0.7377]], "relaxed_in": "r²SCAN", "starting_structure": "a calculated one from the Alexandria database"}, "ground_state": {"method": "r²SCAN", "program": "our DFT code", "energy_above_hull_meV_per_atom": 32, "magnetic_order": "none"}, "run_times": {"this_property": ["Our DFT code, r²SCAN single point with Bader charges (18 atoms, 196 k-points): 18 s on 4 vCPUs (Intel Xeon)."]}}